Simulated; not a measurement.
{"title": "On β-ZrF₄(-111), one Zr atom takes 1 PMe₃", "sort": "ligand addition", "process": "A model of a step in thermal atomic layer etching. Materials and reagents are varied systematically, so this pair needn't be a known or workable etch.", "surface": "β-ZrF₄(-111). The reacting atom is one of the top Zr atoms, chosen for its low coordination. It starts with 6 F as neighbours, of which 1 F is terminal.", "notation": "Each energy is that of its equation's right side less the left, so it's negative where energy is released. What isn't in square brackets is a gas. PMe₃ is trimethylphosphine.", "series": [{"series": "On fluorides and fluorinated surfaces, a metal atom takes 1 PMe₃", "what_changes": "the surface", "here": "β-ZrF₄(-111)"}, {"series": "On surfaces of ZrF₄, a metal atom takes 1 PMe₃", "what_changes": "the face or the site", "here": "β-ZrF₄(-111)"}, {"series": "On β-ZrF₄(-111), one Zr atom takes 1 of a neutral base", "what_changes": "the ligand", "here": "PMe₃"}, {"series": "On β-ZrF₄(-111), one Zr atom takes one PMe₃ after another", "what_changes": "their number", "here": 1}], "method": {"slab": "The slab was cut from the crystal, at r²SCAN+rVV10's lattice, as a stoichiometric and nonpolar one whose ending the learned potential PET-MAD chose. Both its sides were relaxed in r²SCAN+rVV10 before its lowest atoms were held. For this record DFT relaxed all but the 40 held atoms of the slab's 135 (Zr₂₇F₁₀₈), in a periodic cell of 12.59 by 15.35 Å at 112° (1.80 nm²) that is 30 Å high.", "dft": "Plane-wave PAW DFT in our DFT code, with a cutoff of 570 eV (around which the plane waves fade out), the Γ point alone, Gaussian smearing of 0.02 eV and a dipole correction. Each gas is one molecule in a box, at the same cutoff. Structures were converged on r²SCAN+rVV10's own forces, to 0.03 eV/Å unless a doubt says otherwise, by our optimiser, in which a learned potential only chooses the next point. Each energy is then a single point with a search for lower electronic states, magnetic ones included. The values in HSE06-D3(BJ), rev-vdW-DF2, RPBE and ωB97M-V are such single points on r²SCAN+rVV10's structures, and not those methods' own minima or saddles. RPBE has no dispersion term, so can put a state that dispersion binds, as it does a large adsorbed molecule, far too high.", "search": "Each changed surface was searched with the potential PET-MAD-S 1.6, learned from r²SCAN without spin, with D3(BJ) added, in 144 to 480 relaxations from random starts, short hot dynamics, ligands placed anew and hops of anions. Only forms in which every ligand is whole and bonded to the reacting atom, and no other metal atom has moved by over 1.6 Å, were counted. Those counts include a deeper search, from new starts and with more moves of anions, for the surface without its Zr atom and 4 F. The vacancy was also searched without the limit on moves, which gained 0.1 eV at most. Molecules' shapes and spins were searched with the learned potential OrbMol-v2. DFT relaxed the lowest one or few of each, and its own lowest is given. A lower form may exist.", "crystal": "The bulk crystal is ZrF₄ in the space group C2/c, relaxed in r²SCAN+rVV10, with a 3×3×4 mesh of k-points."}, "known_errors": ["This sort of step hasn't been checked against measurements on surfaces.", "A search with twice the effort and another seed led DFT to a form of one of the changed surfaces over 0.1 eV lower in 11 of 46 repeated cases (by up to 1.33 eV). Those repeats were made without any deeper search. On halides, slabs with 1.5 to 2.1 times the atoms changed 12 cases' energies by 0.076 eV on average (2.1% of their mean size), and by at most 0.22. VASP, on the same structures and where it found the same total moments, changed 26 cases' energies by 0.035 eV on average (1.3% of their mean size), and by at most 0.18. A finer k-mesh changed 24 cases' energies by 0.007 eV on average (0.2% of their mean size), and by at most 0.08.", "With two or more ligands on the atom, one search alone can miss a far lower form. ", "Molecules and crystals passed our check of the changes between like cases, against measured or tabulated enthalpies, which include the vibrations that these energies lack. r²SCAN+rVV10's mean errors, with their shares of the enthalpies' mean size, were 0.17 eV (5%) for 19 sublimations of halides, 0.10 eV (9%) for 13 gaseous dimers and adducts, 0.31 eV (33%) for 9 gas reactions that each exchange two to four F for Cl (half of it from InF₃ alone) and 0.33 eV (35%) for 4 reactions that form gaseous acetylacetonates. In the first two groups its values mostly lie above the enthalpies. On r²SCAN+rVV10's structures the four shares were 4, 8, 50 and 52% in HSE06-D3(BJ); 11, 10, 39 and 46% in rev-vdW-DF2; 43, 42, 41 and 53% in RPBE; 4, 5, 35 and 24% in ωB97M-V.", "Energies are electronic ones, extrapolated to no smearing, with no zero-point, thermal or entropy terms and no spin–orbit coupling. They hold for this slab and coverage, and the slab's size wasn't varied for this case.", "These are differences between minima. No barrier was calculated, nor any decomposition of the ligands, and each gas is the one written molecule, though some would condense or form larger ones."], "values": [{"quantity": "energy to take up the last ligand", "definition": "[the starting surface] + PMe₃ → [the surface with 1 PMe₃ on its Zr atom]", "eV": {"r²SCAN+rVV10": -1.25, "HSE06-D3(BJ)": -1.26, "rev-vdW-DF2": -1.03, "RPBE": -0.23, "ωB97M-V": -1.15}, "agreement": "The 4 methods with dispersion agree on the sign, and span 0.23 eV, or 18% of r²SCAN+rVV10's value. RPBE, without dispersion, has the same sign as r²SCAN+rVV10."}, {"quantity": "energy for the atom to leave with its ligands", "definition": "[the surface with 1 PMe₃ on its Zr atom] → [the surface without its Zr atom and 4 F] + ZrF₄(PMe₃)", "eV": {"r²SCAN+rVV10": 3.08, "HSE06-D3(BJ)": 2.76, "rev-vdW-DF2": 2.27, "RPBE": 0.24, "ωB97M-V": 3.03}, "agreement": "The 4 methods with dispersion agree on the sign, and span 0.81 eV, or 26% of r²SCAN+rVV10's value. RPBE, without dispersion, has the same sign as r²SCAN+rVV10."}, {"quantity": "energy for the atom to leave as its plain halide", "definition": "[the starting surface] → [the surface without its Zr atom and 4 F] + ZrF₄", "eV": {"r²SCAN+rVV10": 2.75, "HSE06-D3(BJ)": 2.41, "rev-vdW-DF2": 2.02, "RPBE": 0.52, "ωB97M-V": 2.74}, "agreement": "The 4 methods with dispersion agree on the sign, and span 0.73 eV, or 27% of r²SCAN+rVV10's value. RPBE, without dispersion, has the same sign as r²SCAN+rVV10."}, {"quantity": "energy of the whole removal from this site", "definition": "[the starting surface] + PMe₃ → [the surface without its Zr atom and 4 F] + ZrF₄(PMe₃)", "eV": {"r²SCAN+rVV10": 1.83, "HSE06-D3(BJ)": 1.51, "rev-vdW-DF2": 1.23, "RPBE": 0.01, "ωB97M-V": 1.88}, "agreement": "The 4 methods with dispersion agree on the sign, and span 0.65 eV, or 36% of r²SCAN+rVV10's value."}, {"quantity": "energy of the whole removal from the bulk crystal", "definition": "[one Zr atom's share of the bulk crystal] + PMe₃ → ZrF₄(PMe₃)", "eV": {"r²SCAN+rVV10": 1.67, "HSE06-D3(BJ)": 1.38, "rev-vdW-DF2": 1.1, "RPBE": -0.14, "ωB97M-V": 1.76}, "agreement": "The 4 methods with dispersion agree on the sign, and span 0.66 eV, or 40% of r²SCAN+rVV10's value. RPBE, without dispersion, has the opposite sign to r²SCAN+rVV10."}], "notes": ["In the search for the surface with 1 PMe₃ on its Zr atom, the learned potential met a form 0.17 eV below its own lowest, in which a ligand was no longer bonded to the reacting atom, and which DFT didn't calculate. That form was passed over, so the state may be metastable."], "states": {"about": "All of these are r²SCAN+rVV10's, unless a key names another method. An atom's number is its place in the cell, and a bonded neighbour is any atom within about 1.3 times the sum of the covalent radii. A slab's gap and edges are those of the whole thin slab at its k-points, surface states and underside included, so they aren't the material's own. Where a molecule has no bound empty level, its LUMO is a state of its box. The dipole is the whole cell's, and is positive where its positive end is on top. Numbers differ from state to state. Positions are those of the reacting atom, its ligands and their bonded neighbours, or of the atoms around a vacancy, with the vacuum along +z.", "each": [{"state": "the starting surface", "formula": "Zr₂₇F₁₀₈", "bonded_neighbours_Å": {"Zr17": "F112 1.88, F49 1.99, F70 2.06, F61 2.09, F73 2.10, F77 2.11"}, "bonds_that_tie_it_to_the_surface_Å": {"Zr17": [1.99, 2.06, 2.09, 2.1, 2.11]}, "bader_charges_e": {"Zr17": 2.89}, "gap_eV": {"r²SCAN+rVV10": 5.53, "HSE06-D3(BJ)": 7.02}, "band_edges_from_the_vacuum_eV": {"r²SCAN+rVV10": {"highest_filled": -10.1, "lowest_empty": -4.57}, "HSE06-D3(BJ)": {"highest_filled": -11.23, "lowest_empty": -4.21}}, "dipole_e_Å": 0.5, "positions_Å": "Zr17 1.14 2.70 14.74; F49 -0.49 1.56 14.67; F61 -0.09 4.36 14.44; F70 2.49 1.14 14.52; F73 2.74 4.02 14.41; F77 0.91 2.79 12.64; F112 1.22 2.90 16.60"}, {"state": "the surface with 1 PMe₃ on its Zr atom", "formula": "Zr₂₇PC₃H₉F₁₀₈", "other_starts_relaxed_by_dft_lie_higher_by_eV": [0.02, 0.07], "bonded_neighbours_Å": {"Zr17": "F112 1.90, F49 2.06, F70 2.11, F77 2.13, F61 2.16, F73 2.17, P136 2.83"}, "bonds_that_tie_it_to_the_surface_Å": {"Zr17": [2.06, 2.11, 2.13, 2.16, 2.17]}, "ligands'_bonds_to_metal_atoms_Å": ["PMe₃: P136–Zr17 2.83"], "rise_from_its_starting_place_Å": 0.13, "bader_charges_e": {"Zr17": 2.79, "P136": 1.71, "sum over the ligands": 0.26}, "gap_eV": {"r²SCAN+rVV10": 3.38, "HSE06-D3(BJ)": 4.33}, "band_edges_from_the_vacuum_eV": {"r²SCAN+rVV10": {"highest_filled": -7.06, "lowest_empty": -3.69}, "HSE06-D3(BJ)": {"highest_filled": -7.65, "lowest_empty": -3.32}}, "dipole_e_Å": 1.38, "positions_Å": "Zr17 1.09 2.64 14.87; F49 -0.71 1.63 14.69; F61 -0.18 4.32 14.38; F70 2.56 1.18 14.49; F73 2.77 3.92 14.35; F77 0.84 2.68 12.75; F112 1.18 3.69 16.45; P136 1.00 0.82 17.03; C137 -0.42 -0.30 17.11; C138 0.92 1.73 18.60; C139 2.44 -0.27 17.22; H140 -1.34 0.29 17.15; H141 -0.36 -0.93 17.99; H142 -0.43 -0.92 16.21; H143 0.87 1.04 19.44; H144 0.04 2.37 18.61; H145 1.80 2.37 18.70; H146 3.36 0.31 17.20; H147 2.38 -0.81 18.17; H148 2.45 -1.00 16.41"}, {"state": "PMe₃", "formula": "PC₃H₉", "bader_charges_e": {"P1": 1.6}}, {"state": "the surface without its Zr atom and 4 F", "formula": "Zr₂₆F₁₀₄", "other_starts_relaxed_by_dft_lie_higher_by_eV": [0.15, 0.15, 0.18, 0.33], "bonded_neighbours_Å": {"F58": "Zr11 1.89", "F73": "Zr9 2.07, Zr12 2.27", "F67": "Zr14 1.88", "F107": "Zr10 1.88", "Zr11": "F58 1.89, F71 2.02, F105 2.02, F70 2.05, F44 2.08, F59 2.09", "Zr10": "F107 1.88, F55 2.07, F75 2.08, F56 2.09, F57 2.11, F52 2.13, F110 2.28", "Zr5": "F113 1.87, F95 1.99, F102 2.05, F40 2.07, F38 2.07, F94 2.14", "Zr12": "8 F at 2.07 to 2.27"}, "gap_eV": {"r²SCAN+rVV10": 5.57, "HSE06-D3(BJ)": 7.06}, "dipole_e_Å": 0.59, "positions_Å": "Zr5 -2.68 0.66 13.76; Zr10 4.08 5.87 13.94; Zr11 -1.80 5.21 13.11; Zr12 3.36 3.15 10.77; F58 -1.34 3.99 14.48; F67 3.82 1.12 14.95; F73 1.38 3.25 11.87; F107 3.25 5.22 15.50"}, {"state": "ZrF₄(PMe₃)", "formula": "ZrPC₃H₉F₄", "bonded_neighbours_Å": {"Zr1": "F3 1.92, F4 1.92, F5 1.92, F2 1.92, P6 2.87"}, "bader_charges_e": {"Zr1": 2.72, "F2": -0.72, "F3": -0.71, "F4": -0.72, "F5": -0.72, "P6": 1.66}, "homo_lumo_gap_eV": {"r²SCAN+rVV10": 5.3, "HSE06-D3(BJ)": 6.27}, "positions_Å": "Zr1 8.36 7.98 9.73; F2 7.49 7.52 8.07; F3 8.19 6.32 10.67; F4 7.40 9.15 10.91; F5 10.27 8.16 9.69; P6 8.61 10.45 8.30; C7 9.55 10.33 6.74; C8 7.04 11.21 7.78; C9 9.46 11.79 9.20; H10 9.62 11.30 6.24; H11 9.07 9.61 6.08; H12 10.56 9.97 6.96; H13 7.20 12.14 7.23; H14 6.43 11.42 8.66; H15 6.50 10.52 7.14; H16 8.91 12.01 10.11; H17 10.46 11.46 9.47; H18 9.53 12.70 8.60"}, {"state": "ZrF₄", "formula": "ZrF₄", "bonded_neighbours_Å": {"Zr1": "F5 1.90, F3 1.90, F2 1.90, F4 1.90"}, "bader_charges_e": {"Zr1": 2.75, "F5": -0.69}}]}, "run_times": ["r²SCAN+rVV10 relaxation in our DFT code, with the learned potential PET-MAD choosing the steps, 14 runs (130 to 148 atoms): 48 to 214 s each on 16 vCPUs (AMD EPYC).", "r²SCAN+rVV10 single point in our DFT code, with a search for lower electronic states, 14 runs (130 to 148 atoms): 89 to 383 s each on 16 vCPUs (AMD EPYC, Intel Xeon, Intel Xeon 6975P-C).", "search for low forms with the learned potential PET-MAD and D3(BJ), 5 runs (130 to 148 atoms): 2,089 to 2,965 s each on 16 vCPUs (Intel Xeon).", "search for low forms with the learned potential PET-MAD and D3(BJ) (135 atoms): 2,997 s on 32 vCPUs (AMD EPYC).", "rev-vdW-DF2 single point in our DFT code, with a search for lower electronic states, 4 runs (130 to 148 atoms): 48 to 197 s each on 16 vCPUs (AMD EPYC, Intel Xeon).", "RPBE single point in our DFT code, with a search for lower electronic states, 4 runs (130 to 148 atoms): 39 to 88 s each on 16 vCPUs (AMD EPYC, Intel Xeon 6975P-C).", "HSE06-D3(BJ) single point in our DFT code, with a search for lower electronic states, 3 runs (130 to 135 atoms): 20 to 23 s each on one H200.", "ωB97M-V single point in our DFT code, with a search for lower electronic states, 2 runs (135 to 148 atoms): 58 to 67 s each on one H100.", "HSE06-D3(BJ) single point in our DFT code, with a search for lower electronic states (148 atoms): 753 s on 16 vCPUs (AMD EPYC).", "a run of our DFT code that needed more memory (148 atoms): 1,704 s on 16 vCPUs (Intel Xeon).", "search for a molecule's low forms with the learned potential OrbMol-v2, 3 runs (5 to 18 atoms): 13 to 49 s each on 8 vCPUs (AMD EPYC, Intel Xeon).", "r²SCAN+rVV10 relaxation of a molecule in our DFT code, with the learned potential OrbMol-v2 choosing the steps, 3 runs (5 to 18 atoms): 17 to 57 s each on 16 vCPUs (AMD EPYC, Intel Xeon).", "r²SCAN+rVV10 single point of a molecule in our DFT code, with a search for lower electronic states, 2 runs (5 to 13 atoms): 38 to 44 s each on 8 vCPUs (AMD EPYC).", "rev-vdW-DF2 single point of a molecule in our DFT code, with a search for lower electronic states, 2 runs (5 to 13 atoms): 20 to 22 s each on 8 vCPUs (AMD EPYC).", "RPBE single point of a molecule in our DFT code, with a search for lower electronic states, 2 runs (5 to 13 atoms): 12 to 13 s each on 8 vCPUs (AMD EPYC).", "HSE06-D3(BJ) single point of a molecule in our DFT code, with a search for lower electronic states (13 atoms): 32 s on 8 vCPUs (AMD EPYC).", "ωB97M-V single point of a molecule in our DFT code, with a search for lower electronic states (13 atoms): 83 s on 8 vCPUs (AMD EPYC).", "ωB97M-V single point in our DFT code, with a search for lower electronic states, 2 runs (130 atoms): 57 to 63 s each on one H200.", "r²SCAN+rVV10 single point of a molecule in our DFT code, with a search for lower electronic states (18 atoms): 57 s on 16 vCPUs (AMD EPYC).", "rev-vdW-DF2 single point of a molecule in our DFT code, with a search for lower electronic states (18 atoms): 51 s on 16 vCPUs (Intel Xeon).", "RPBE single point of a molecule in our DFT code, with a search for lower electronic states (18 atoms): 27 s on 16 vCPUs (Intel Xeon).", "HSE06-D3(BJ) single point of a molecule in our DFT code, with a search for lower electronic states (18 atoms): 90 s on 16 vCPUs (AMD EPYC 9755).", "ωB97M-V single point of a molecule in our DFT code, with a search for lower electronic states (18 atoms): 303 s on 16 vCPUs (Intel Xeon).", "HSE06-D3(BJ) single point of a molecule in our DFT code, with a search for lower electronic states (5 atoms): 12 s on one H200.", "ωB97M-V single point of a molecule in our DFT code, with a search for lower electronic states (5 atoms): 14 s on one H200.", "r²SCAN+rVV10 single point of the bulk crystal in our DFT code, with a search for lower electronic states (30 atoms): 18 s on 16 vCPUs (AMD EPYC).", "rev-vdW-DF2 single point of the bulk crystal in our DFT code, with a search for lower electronic states (30 atoms): 11 s on 16 vCPUs (AMD EPYC).", "RPBE single point of the bulk crystal in our DFT code, with a search for lower electronic states (30 atoms): 10 s on 16 vCPUs (AMD EPYC).", "HSE06-D3(BJ) single point of the bulk crystal in our DFT code, with a search for lower electronic states (30 atoms): 23 s on one H200.", "ωB97M-V single point of the bulk crystal in our DFT code, with a search for lower electronic states (30 atoms): 36 s on one H200."]}